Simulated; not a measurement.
{"formula": "AgNiSe3", "space_group": "C2/m", "property": "plasma frequency and Fermi velocity", "method": {"name": "r²SCAN", "program": "The DFT code and BoltzTraP2 26.3.1", "known_error": "In our tests on 28 metals, its plasma frequencies missed the measured ones by 13% in the median and were mostly too high, most of all in the magnets Fe and FeSn, at 1.7 and 2.6 times the measured."}, "notes": ["BoltzTraP2 interpolated the bands from 8438 irreducible k-points. The sums over the Fermi surface are at 300 K, without spin–orbit coupling. The plasma frequency is Drude's, unscreened. All electrons are taken to have one mean free path λ, which isn't calculated. Correlations that make electrons heavier are left out.", "These are the figures of the magnetic order that is given, and can change much with that order."], "caution": "Some of these results are doubtful; see the notes after them.", "values": {"plasma_frequency_eV": 0.65, "rms_fermi_velocity_1e5_m_per_s": 1.75, "resistivity_times_mean_free_path_1e-16_ohm_m2": 230, "lowest_plasma_frequency_eV": 0.28, "highest_plasma_frequency_eV": 0.86, "resistivity_times_mean_free_path_along_best_axis_1e-16_ohm_m2": 141, "resistivity_times_mean_free_path_along_worst_axis_1e-16_ohm_m2": 834}, "structure": {"cell": {"a": 6.822, "b": 11.795, "c": 5.736, "beta": 118.62}, "sites": [["Ag", "4i", 0.1238, 0, 0.289], ["Ni", "4g", 0, 0.3325, 0], ["Se", "4i", 0.4886, 0, 0.2274], ["Se", "8j", 0.0846, 0.1938, 0.7441]], "relaxed_in": "r²SCAN", "starting_structure": "a calculated one from the Alexandria database"}, "ground_state": {"method": "r²SCAN", "program": "dft", "energy_above_hull_meV_per_atom": 57, "magnetic_order": "antiferromagnetic"}, "notes_on_the_results": {"notes": ["The plasma frequency is 0.86 eV at 11° from c, 0.66 at 11° from the normal to the bc plane and 0.28 along b, with a root mean square of 0.65. On their own k-mesh, these sums have 0.11 states per eV and atom at the Fermi level.", "The resistivity times λ is 141 × 10⁻¹⁶ Ω m² at 13° from c, 211 at 13° from the normal to the bc plane and 834 along b, with a harmonic mean of 230.", "In this method it has few carriers, whose number rests on a slight overlap of the bands, so these figures are only rough.", "The remaining notes are on the crystal's structure and ground state.", "Only some starts reach its moments, and DFT often gives such a metal moments that the real one lacks, so this one's may not be real.", "The ground state's bands, in r²SCAN, touch or overlap only slightly, and that functional can close a real gap."]}, "run_times": {"this_property": ["r²SCAN single point with band energies, 43 runs (20 atoms, 240 k-points, spin-polarised): from 88 s (bands at 60 k-points) to 4.2 min (bands at 320 k-points) on 16 vCPUs (AMD EPYC), summing to 2.4 h.", "BoltzTraP2, band interpolation and Boltzmann transport, 5 runs (20 atoms, 12 bands): from 4 s (60 irreducible k-points) to 71 s (2,952 irreducible k-points) on 4 vCPUs (AMD EPYC), summing to 96 s.", "BoltzTraP2, band interpolation and Boltzmann transport (20 atoms, 12 bands, 8,438 irreducible k-points): 3.5 min on 32 vCPUs (AMD EPYC).", "Together these used 40 vCPU-hours."]}}